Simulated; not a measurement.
{"formula": "Ba2TeSe5", "space_group": "Cm", "property": "spin–orbit splittings at the band edges", "method": {"name": "r²SCAN with spin–orbit coupling", "program": "dft", "known_error": "In our tests on 11 semiconductors with no atom heavier than tellurium, r²SCAN's split-off energies were typically 5% under the measured ones (in Carrier and Wei, arXiv:cond-mat/0403409), while its gaps are usually too narrow, and its spin splittings have had only one test against measurement (Sakano et al., arXiv:1205.3005)."}, "notes": ["The bands, and so the gap, were made self-consistent with spin–orbit coupling, with no atom moved.", "The ground state's gap with the coupling is from another run, whose band edges were sought in another way.", "Coordinates of k are in the reciprocal axes of the conventional cell.", "The remaining notes are on the crystal's structure and ground state.", "Without spin–orbit coupling, a narrow gap in r²SCAN+rVV10 of a compound of Sb, Te, Hg or Tl can be too wide as well as too narrow."], "structure": {"cell": {"a": 11.495, "b": 7.514, "c": 7.654, "beta": 131.79}, "sites": [["Ba", "2a", 0, 0, 0], ["Ba", "2a", 0.5001, 0, 0.4848], ["Te", "2a", 0.1786, 0, 0.7179], ["Se", "2a", 0.6748, 0, 0.2388], ["Se", "4b", 0.2477, 0.257, 0.9993], ["Se", "4b", 0.2557, 0.2514, 0.5007]], "relaxed_in": "r²SCAN+rVV10", "starting_structure": "a calculated one from the Alexandria database"}, "values": {"r²SCAN_gap_without_the_coupling_eV": 0.66, "r²SCAN_gap_with_the_coupling_eV": 0.62, "valence_top_at": "near k = (0.01, 0.03, 0)", "conduction_bottom_at": "near k = (1, 0.04, 0)", "valence_spin_splitting_meV": 66, "valence_spin_splitting_coefficient_α_eV_Å": 1.3, "conduction_spin_splitting_meV": 56, "conduction_spin_splitting_coefficient_α_eV_Å": 1.3}, "ground_state": {"method": "r²SCAN+rVV10", "program": "dft", "energy_above_hull_meV_per_atom": 30, "magnetic_order": "none"}, "notes_on_the_results": {"notes": ["Without the coupling, neither edge is a threefold level that lies clear of the other bands, so no split-off energy is given.", "Spins at the valence edge: the band's two branches lie 66 meV apart. The edge lies 0.027 Å⁻¹ from Γ, where time reversal makes them meet, and 18 meV higher than the band there. Near Γ they part by 2αk, with a linear coefficient α of 1.31 eV Å along [0 1 0], 0.63 roughly along [0 0 1], and next to nothing at right angles to both. The spins mix Rashba's pattern with Dresselhaus's. Their component along any one axis makes up at most 81% of their squared length, with each direction of k weighted by its splitting squared. Rashba's pattern makes up 70% of the spins' squared length, with the same weights.", "Spins at the conduction edge: the band's two branches lie 56 meV apart. The edge lies 0.035 Å⁻¹ from the zone-boundary point k = (1, 0, 0), where time reversal makes them meet, and 21 meV lower than the band there. Near that point they part by 2αk, with a linear coefficient α of 1.34 eV Å roughly along [1 0 −3], 0.95 along [0 1 0], and next to nothing at right angles to both. The edge's offset is partly in a direction with less splitting, and parts the levels only as 0.025 Å⁻¹ would at the largest α. The spins turn the opposite way to k as k goes round the point, in Dresselhaus's pattern. Their component along any one axis makes up at most 62% of their squared length, with each direction of k weighted by its splitting squared. Rashba's pattern makes up 2% of the spins' squared length, with the same weights."]}, "run_times": {"this_property": ["r²SCAN single point, 2 runs (8 atoms): 17 s (36 k-points) and 40 s (180 k-points) on 4 vCPUs (AMD EPYC).", "r²SCAN single point with band energies (8 atoms, 100 k-points, bands at 171 k-points): 21 s on 16 vCPUs (AMD EPYC).", "r²SCAN single point with band energies, 3 runs (8 atoms, 100 k-points): from 17 s (bands at 6 k-points) to 27 s (bands at 28 k-points) on 4 vCPUs (AMD EPYC), summing to 67 s.", "r²SCAN+SOC single point with band energies (8 atoms, 4×4×4 k-mesh, with a search for the band edges over many further k-points): 51 s on 16 vCPUs (AMD EPYC).", "Together these used 27 vCPU-minutes."]}}